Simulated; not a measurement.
{"formula": "Cs4Mn3F10", "space_group": "I4/mmm", "property": "orbital make-up of the electronic states", "method": {"name": "r²SCAN+U (U = 1.7 eV on Mn), with Löwdin's projections of the states", "program": "our DFT code", "known_error": "In our tests on eleven compounds of Cr to Ni, VASP's U, which acts on other orbitals than our DFT code's, gave the d states 1 to 9 points more of the valence edge, in one made the lowest empty state another band's, and moved the d states' centre up by up to 0.4 eV and the anion's p down by up to 0.6 in the five where those were compared, while another choice of orbitals often changes a share by 10 to 60% of itself."}, "notes": ["Our DFT code projects the states on free atoms' orbitals, made orthogonal by Löwdin's method, and our own script averages over energy, so counts and shares are approximate.", "A shell's centre is the mean energy of the middle 80% of its filled states, over all its element's atoms, and its marks are the means around their 10% and 90% points. Its count includes its share of the bonds, so a formally empty shell has one too.", "What a shell has below the lowest energy that is counted, as in the 2s bands of N, O and F, is left out, so its count can be short.", "Energies are from the valence-band top, and states are counted down to −12 eV, or −17 for Cs 5p. A shell may have gaps between its marks, so its centre is a mean and needn't be a level. Weight in a distant band can pull a mark far out, and the centre too.", "The U lowers the filled states of the shell that it acts on and raises the empty ones, so these figures depend on its size.", "The shares of the highest filled and the lowest empty state are means over any states that are degenerate with them. Those within 0.3 eV can differ, since a flatter band nearby can outweigh that state.", "The empty d shell of Cs isn't projected on, so the other atoms' shares take in part of that weight.", "These states are calculated without spin–orbit coupling, which would split Cs 5p.", "The remaining notes are on the crystal's structure and ground state.", "In our tests on five chlorides and bromides, the gap in r²SCAN with a U was up to 1.5 eV too narrow. We have tested no fluoride, whose gap may be several eV too narrow.", "r²SCAN+U can choose the wrong magnetic order, or give one to a crystal that really has none."], "caution": "Some of these results are doubtful; see the notes after them.", "structure": {"cell": {"a": 4.336, "c": 32.035}, "sites": [["Cs", "4e", 0, 0, 0.2966], ["Cs", "4e", 0, 0, 0.4323], ["Mn", "2a", 0, 0, 0], ["Mn", "4e", 0, 0, 0.1352], ["F", "4c", 0, 0.5, 0], ["F", "4e", 0, 0, 0.0675], ["F", "4e", 0, 0, 0.2005], ["F", "8g", 0, 0.5, 0.1358]], "relaxed_in": "r²SCAN+U (U = 1.7 eV on Mn)", "starting_structure": "a calculated one from the Alexandria database"}, "values": {"filled_shells": {"Cs 5p": {"electrons_per_atom": 5.9, "centre_eV": -6.79, "lower_mark_eV": -7.3, "upper_mark_eV": -4.9}, "Mn 3d": {"electrons_per_atom": 5.1, "centre_eV": -1.7, "lower_mark_eV": -4.5, "upper_mark_eV": -0.2}, "F 2p": {"electrons_per_atom": 5.8, "centre_eV": -3.48, "lower_mark_eV": -5.1, "upper_mark_eV": -2.3}}, "shares_within_0.3_eV_of_the_valence_band_top_percent": {"Mn 3d": 69, "F 2p": 28, "the rest": 2}, "shares_within_0.3_eV_of_the_conduction_band_bottom_percent": {"F 2p": 2, "the rest": 98}, "shares_of_the_highest_filled_state_percent": {"Mn 3d": 67, "F 2p": 31, "the rest": 3}, "shares_of_the_lowest_empty_state_percent": {"the rest": 99}}, "ground_state": {"method": "r²SCAN+U", "program": "our DFT code", "energy_above_hull_meV_per_atom": 1, "magnetic_order": "antiferromagnetic"}, "notes_on_the_results": {"notes": ["The highest energy at which Cs 5p holds most of the states is −6.10 eV, and the next band begins 0.35 eV above that.", "The rest of the states lies in shells that aren't named, such as most elements' outer s, or in no orbital, as between the atoms. At the conduction-band bottom it is so large that the named shells are a poor description. Most metals' empty p shells aren't projected on, so their neighbours' counts and shares take in part of that weight."]}, "run_times": {"this_property": ["Our DFT code, r²SCAN+U single point with density of states (34 atoms, 4×4×4 k-mesh, 9×9×9 k-mesh for the density of states, spin-polarised): 3.0 min on 16 vCPUs (AMD EPYC)."]}}